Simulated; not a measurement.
{"formula": "PtAu5", "space_group": "C2/m", "property": "optical response and colour of a metal", "method": {"name": "r²SCAN", "program": "dft", "known_error": "In our tests on 21 metals, its reflectance near 633 nm missed the measured one by 4 percentage points in the median, but by 19 to 28 in copper, TiN and AuAl₂, and in an earlier test by 38 in VN."}, "notes": ["The spectrum is that of independent particles, without local fields or spin–orbit coupling. The free electrons' damping isn't calculated, but taken as 0.1 eV. The transitions between bands are smeared by 0.1 eV, and their lifetimes, which would smooth peaks and dips, are left out.", "A reflectance is a flat surface's at normal incidence, and the colour is that of its mirror reflection in daylight. They and ε are means over polarisations. The film is free-standing and has that mean ε, and the sunlight is AM1.5G. The sphere is far smaller than the wavelength, and a value for a range is a mean over photon energy.", "r²SCAN puts the filled d bands of Au too high, so any transitions from them begin too low, in a true metal by some tenths of an eV.", "The lowest plasmon is taken as the first energy at which ε₁ rises through zero with an ε₂ under 2, or under 5 if that zero is sharp. The strongest peak of energy loss can lie far higher. Over 8 eV ε₁ often grazes zero, so the plasmon can be many eV wide, and another zero could have counted. Its energy hasn't been tested against measurement."], "values": {"unscreened_plasma_energy_of_free_electrons_eV": 7.21, "least_unscreened_plasma_energy_over_polarisations_eV": 6.64, "polarisation_of_plasmon_and_onset": "in the direction in which the crystal conducts best", "lowest_plasmon_eV": 23.61, "interband_onset_eV": null, "reflectance_percent": {"450 nm": 54, "550 nm": 58, "633 nm": 64, "650 nm": 65}, "permittivity_at_633_nm": {"ε1": -9.0, "ε2": 13}, "interband_ε2": {"0.5 eV": 32, "0.75 eV": 23, "1 eV": 23, "1.25 eV": 17, "1.5 eV": 15, "2 eV": 12, "3 eV": 8.7, "5 eV": 5.4}, "plasmonic_quality_−ε1/ε2_at_633_nm": 0.67, "colour_CIELAB": {"L*": 81, "a*": 2, "b*": 5, "C*": 5}, "sunlight_absorbed_by_an_opaque_piece_percent": 30, "daylight_through_a_10_nm_film_percent": 32, "width_of_hyperbolic_range_eV": 0.0, "absorption_of_a_small_sphere_in_water_um2_per_um3": {"400 to 700 nm": 23, "700 to 1350 nm": 4.2}, "mean_interband_ε2_from_800_to_2500_nm": 21}, "structure": {"cell": {"a": 9.529, "b": 2.949, "c": 8.059, "beta": 114.95}, "sites": [["Pt", "2a", 0, 0, 0], ["Au", "2c", 0, 0, 0.5], ["Au", "4i", 0.3323, 0, 0.6708], ["Au", "4i", 0.3362, 0, 0.1637]], "relaxed_in": "r²SCAN", "starting_structure": "a calculated one from the Alexandria database"}, "ground_state": {"method": "r²SCAN", "program": "dft", "energy_above_hull_meV_per_atom": 11, "magnetic_order": "none"}, "notes_on_the_results": {"notes": ["The DFT code found the electrons' ground state again for the spectrum, with its own PAW datasets, at the structure that an earlier build had relaxed. The spectrum's ε₁ includes, at each photon energy, the part from the empty bands above those that are summed, and from the atoms' cores where their datasets allow that.", "The free electrons' plasma energy is 7.21 eV (7.7 at 4° from a, 7.3 nearly perpendicular to the ab plane and 6.6 along b). The plasmon is given for light polarised in the direction in which the crystal conducts best. That polarisation's ε₁ first rises through zero at 4.90 eV, but with an ε₂ of 5.5 that is too damped to count as a plasmon. The lowest zero that is sharp, or has little loss, is the plasmon at 23.61 eV.", "For light polarised in the direction in which the crystal conducts best, the ε₂ of the transitions between bands is already over 1 at 0.3 eV, the lowest energy that is looked at, so no onset is given. A clear window, in which it stays under 1 just above the plasmon, is looked for only where the plasmon lies under 5 eV.", "At 633 nm, depending on the polarisation, the reflectance runs from 62 to 65%, a contrast of 4 points by the unrounded values.", "The absorption of a small sphere of it in water has no strong, clear peak between 0.5 and 5 eV, but rises to 72 μm² per μm³ by 5 eV. The sphere's plasmon needs ε₁ near −3.5 and a small ε₂.", "From 4.84 eV to 5.52 eV, ε₁ is negative for one polarisation and positive for another. But to count as hyperbolic it has to be larger in size than ε₂ in both, and no such range is 0.05 eV wide. Within that stretch it comes nearest at 5.33 eV, where ε is −0.26 + 4.8i along b and 0.28 + 5.0i at 10° from a."]}, "run_times": {"this_property": ["r²SCAN single point with independent-particle optics (6 atoms, 675 k-points, 38 empty bands, k·p interpolation between the k-points): 31 s on 16 vCPUs (Intel Xeon)."]}}